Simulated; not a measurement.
{"formula": "Ho5Ir3", "space_group": "P6_3/mcm", "property": "optical response and colour of a metal", "method": {"name": "r²SCAN", "program": "our DFT code", "known_error": "In our tests on 21 metals, its reflectance near 633 nm missed the measured one by 4 percentage points in the median, but by 19 to 28 in copper, TiN and AuAl₂, and in an earlier test by 38 in VN."}, "notes": ["The spectrum is that of independent particles, without local fields or spin–orbit coupling. The free electrons' damping isn't calculated, but taken as 0.1 eV. The transitions between bands are smeared by 0.1 eV, and their lifetimes, which would smooth peaks and dips, are left out.", "A reflectance is a flat surface's at normal incidence, and the colour is that of its mirror reflection in daylight. They and ε are means over polarisations. The film is free-standing and has that mean ε, and the sunlight is AM1.5G. The sphere is far smaller than the wavelength, and a value for a range is a mean over photon energy.", "The 4f electrons of Ho are held in the core, so every transition from or to them is missing.", "The lowest plasmon is taken as the first energy at which ε₁ rises through zero with an ε₂ under 2, or under 5 if that zero is sharp. The strongest peak of energy loss can lie far higher. Over 8 eV ε₁ often grazes zero, so the plasmon can be many eV wide, and another zero could have counted. Its energy hasn't been tested against measurement.", "The remaining notes are on the crystal's structure and ground state.", "A real form can lie above another if it is made at high pressure or temperature. DFT can also misrank two forms, as r²SCAN puts rutile above anatase, and hcp Co above bcc.", "Ho is calculated as trivalent, with its 4f electrons held in the core, so their moment and levels are left out. Its PAW file is pslibrary's, regenerated with an added f projector that was set by agreement with VASP.", "The ground state's values with spin–orbit coupling are our DFT code's without it, plus the changes that VASP finds in r²SCAN, since our DFT code can't add it with our PAW files that hold 4f electrons in the core."], "structure": {"cell": {"a": 8.235, "c": 6.161}, "sites": [["Ho", "4d", "1/3", "2/3", 0], ["Ho", "6g", 0.2631, 0, 0.25], ["Ir", "6g", 0.6122, 0, 0.25]], "relaxed_in": "r²SCAN", "starting_structure": "a calculated one from the Materials Project"}, "values": {"unscreened_plasma_energy_of_free_electrons_eV": 2.28, "least_unscreened_plasma_energy_over_polarisations_eV": 2.21, "polarisation_of_plasmon_and_onset": "none, as they are those of the mean ε", "lowest_plasmon_eV": 12.78, "interband_onset_eV": null, "reflectance_percent": {"450 nm": 52, "550 nm": 52, "633 nm": 59, "650 nm": 59}, "permittivity_at_633_nm": {"ε1": -3.9, "ε2": 23}, "interband_ε2": {"0.5 eV": 61, "0.75 eV": 48, "1 eV": 42, "1.25 eV": 41, "1.5 eV": 32, "2 eV": 22, "3 eV": 16, "5 eV": 6.5}, "plasmonic_quality_−ε1/ε2_at_633_nm": 0.17, "colour_CIELAB": {"L*": 78, "a*": 4, "b*": 1, "C*": 4}, "sunlight_absorbed_by_an_opaque_piece_percent": 41, "daylight_through_a_10_nm_film_percent": 24, "width_of_hyperbolic_range_eV": 0.0, "absorption_of_a_small_sphere_in_water_um2_per_um3": {"400 to 700 nm": 14, "700 to 1350 nm": 4.2}, "mean_interband_ε2_from_800_to_2500_nm": 43}, "ground_state": {"method": "r²SCAN", "program": "our DFT code", "energy_above_hull_meV_per_atom": 47, "magnetic_order_without_4f_moments": "none"}, "notes_on_the_results": {"notes": ["The free electrons' plasma energy is 2.28 eV (2.2 across c and 2.4 along c). The mean ε₁ first rises through zero at 0.50 eV, but with an ε₂ of 64 that is too damped to count as a plasmon. The lowest zero that is sharp, or has little loss, is the plasmon at 12.78 eV.", "The mean ε₂ of the transitions between bands is already over 1 at 0.3 eV, the lowest energy that is looked at, so no onset is given. A clear window, in which it stays under 1 just above the plasmon, is looked for only where the plasmon lies under 5 eV.", "At 633 nm, depending on the polarisation, it reflects 56% across c and 65% along c, a contrast of 9 points.", "The absorption of a small sphere of it in water has no strong, clear peak between 0.5 and 5 eV, but rises to 79 μm² per μm³ by 5 eV. The sphere's plasmon needs ε₁ near −3.5 and a small ε₂.", "From 2.11 eV to 2.61 eV, ε₁ is negative for one polarisation and positive for another, and that is the widest of several such stretches. But to count as hyperbolic it has to be larger in size than ε₂ in both, and no such range is 0.05 eV wide. Within that stretch it comes nearest at 2.32 eV, where ε is 4.6 + 18i across c and −5.2 + 15i along c.", "The remaining notes are on the crystal's structure and ground state.", "The crystal lies 47 meV per atom above another structure of this formula, one from the Materials Project in space group P4/ncc."]}, "run_times": {"this_property": ["Our DFT code, r²SCAN single point with independent-particle optics (16 atoms, 189 k-points, 291 bands, k·p interpolation between the k-points): 3.4 min on 4 vCPUs (Intel Xeon)."]}}